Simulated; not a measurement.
{"formula": "Ag4Br2Cl2F", "space_group": "C2/m", "property": "electric field gradients and quadrupole couplings", "method": {"name": "r²SCAN+rVV10", "program": "our DFT code", "known_error": "In our tests on 74 crystals, none a known magnet or with a U, 83 quadrupole couplings lay typically 10% from the measured ones, but small ones can be far off, and in four salts with nearly degenerate d orbitals Fe's Mössbauer splittings were mostly 1.6 to 3 times too large."}, "notes": ["The gradients are for atoms at rest. Vzz is the tensor's principal value of largest size. A coupling is the size of eQVzz/h, for the isotope's tabulated quadrupole moment Q (Stone, IAEA, INDC(NDS)-0833, 2021). A site's number counts its element's sites in the structure's order.", "The gradients are those of the magnetic state, whose order, uneven filling of the orbitals or slight distortion can give a site a gradient or an asymmetry that the structure's symmetry forbids. Where it makes a site's atoms differ, the largest is given. An NQR line leaves out the hyperfine field of that order, which would split it.", "The remaining notes are on the crystal's structure and ground state.", "Without a U, r²SCAN+rVV10 can turn an insulating oxide or halide with moments into a metal.", "r²SCAN+rVV10 can give a metal moments that are too large, or that the real one lacks, and can choose the wrong order."], "caution": "Some of these results are doubtful; see the notes after them.", "structure": {"cell": {"a": 12.686, "b": 3.88, "c": 9.179, "beta": 120.9}, "sites": [["Ag", "4i", 0.196, 0, 0.2949], ["Ag", "4i", 0.4116, 0, 0.0748], ["Br", "4i", 0.1942, 0, 0.7918], ["Cl", "4i", 0.4041, 0, 0.6289], ["F", "2a", 0, 0, 0]], "relaxed_in": "r²SCAN+rVV10", "starting_structure": "a calculated one from the Alexandria database"}, "values": {"sites": {"Ag1": {"Vzz_1e21_V_per_m2": 1.73, "asymmetry": 0.36}, "Ag2": {"Vzz_1e21_V_per_m2": -4.81, "asymmetry": 0.59}, "Br": {"Vzz_1e21_V_per_m2": -11.2, "asymmetry": 0.38, "isotope": "79Br", "quadrupole_coupling_size_MHz": 83.7, "highest_NQR_line_MHz": 42.9}, "Cl": {"Vzz_1e21_V_per_m2": 4.87, "asymmetry": 0.96, "Vzz_axis": "towards a neighbouring Ag", "isotope": "35Cl", "quadrupole_coupling_size_MHz": 9.62, "highest_NQR_line_MHz": 5.49}, "F": {"Vzz_1e21_V_per_m2": 3.04, "asymmetry": 0.72}}}, "ground_state": {"method": "r²SCAN+rVV10", "program": "our DFT code", "energy_above_hull_meV_per_atom": 13, "magnetic_order": "ferromagnetic", "kind_of_order_is_decided_in_this_method": false}, "repeats": [{"of": "a calculation of field gradients", "report": ["Electric field gradients at Cl, by VASP in r²SCAN+rVV10, for the crystal at rest. Vzz is the tensor's principal value of largest size, in 10²¹ V/m², and η its asymmetry. C_Q is the size of eQVzz/h, for ³⁵Cl, which has spin 3/2 and Q = −81.7 mb. Every atom is held where it was in our DFT code's calculation of the field gradients.", "Cl: Vzz = +4.72 towards a neighbouring Ag and η = 0.95, so ³⁵Cl has C_Q = 9.33 MHz and its NQR line at 5.32 MHz.", "Vzz at other sites: Ag1 +1.98, Ag2 −5.01, Br −11.0, F +3.11.", "In our tests in r²SCAN, gradients of over 10²¹ V/m² differed between the two codes by 2.5% in the median, and by 14% or more at one site in ten.", "The number of sites follows from the structure, which the repeat holds, so it isn't checked."]}], "notes_on_the_results": {"notes": ["By Löwdin's projections, Cl's p orbital along the axis of Vzz holds 1.81 electrons, and the two across it 1.87 each on average. These counts move charge from anions to cations, so they compare only between sites with like neighbours, and to about 0.03 electron. In our tests an imbalance of under 0.2 electron followed the gradient poorly.", "At Ag1, Ag2, Br and F, a coarser mesh of k-points may change the gradient by up to a quarter, or by 0.04 × 10²¹ V/m² where it is small.", "Where the asymmetry is near 1, Vzz's sign and axis say little.", "The remaining notes are on the crystal's structure and ground state.", "The crystal's relaxation moved far from the starting structure.", "The magnetic order is undecided, since the lowest states are too close to rank with confidence."]}, "run_times": {"this_property": ["Our DFT code, r²SCAN+rVV10 single point with electric field gradients, 2 runs (9 atoms, spin-polarised): 2.0 min (960 k-points) and 3.5 min (2,205 k-points) on 16 vCPUs (Intel Xeon).", "Our DFT code, r²SCAN+rVV10 single point (9 atoms, 525 k-points, spin-polarised): 84 s on 16 vCPUs (Intel Xeon).", "Together these used 1.9 vCPU-hours."]}}